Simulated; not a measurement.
{"step": "Ru(cod)(CO)3* → Ru(cyclo[CCH2CH2CHCHCH2CH2CH])(CO)3* + H*", "covered_by": "cod*, 2 in the cell, or 1.3 a nm²", "abbreviations": {"cod": "1,5-cyclooctadiene, C8H12"}, "face": "Ru(0001)", "about": "Part of a network of reactions for the thermal atomic layer deposition of Ru on itself. The slab was cut from the crystal at rev-vdW-DF2's lattice (a = 2.711, c = 4.276 Å), and is 6.4 Å thick, with its lowest 50% of atoms held. In rev-vdW-DF2's tests of this slab with Cl, CO and an adatom, a finer k-mesh than the energies' moved an energy of adsorption by up to 0.01 eV (0.5%), a wider cell (where the site was the same) by 0.01 eV (0.6%), and more held layers by 0.07 eV (3.3%), where the percentages are of those energies' mean size.", "method": "Plane-wave PAW DFT in our DFT code. rev-vdW-DF2 made the structures and vibrations, from starts that learned potentials proposed, and r²SCAN+rVV10, optB88-vdW and RPBE are single points on those structures. optB88-vdW is close kin to rev-vdW-DF2, so their agreement shows little. RPBE has no dispersion, so it binds large fragments too weakly, to the slab and to each other. A star marks what is adsorbed. Energies are electronic, with no zero-point energy unless they say so. PET-MAD ran with D3 dispersion. The slab is Ru100, with its lowest 50 atoms held, in a cell of 1.59 nm² by 25 Å, with a dipole correction. Its k-mesh is 2×2 shifted for structures and 3×3 shifted for energies, which are extrapolated from a Gaussian smearing of 0.2 eV. Each energy had a search for lower electronic states. rev-vdW-DF2's also tested for a magnet, and the other methods have spin only where it found one. In a bond or a structure the slab's atoms are marked (s) and the layer's (l), and z is from the slab's highest atom under the layer alone. Atoms count as bonded within 1.22 times the sum of their covalent radii plus 0.1 Å, and hollows of different stacking aren't told apart. Wavenumbers are with the slab held still, so by the reduced mass the stretch of a bond to one of its atoms is too low, by up to about half where that atom is much the lighter. The layer is held still too, so the stretch of a heavy atom's bond to one of its light atoms can be several times too low. The layer's copies are spectators, and whatever the equation names is added to them. Every structure has that same count, which stay whole on the slab but are arranged anew, and its energy is taken against the layer alone, as its own search arranged it, which needn't be the lowest way. What is added can squeeze the spectators into the rest of a small cell, which can cost more than on a wide face at this coverage. Only a metal atom that is added, bare or in a complex, may bond to spectators, and not if one of its ligands is their like. Any other bond to one counts as another species, and so as another step. Whether such a layer would form, or last at a process's temperature, isn't tested here. Each reactant and product is at its lowest found, in a cell of its own with the whole layer. But Ru(cod)(CO)3* was sought by landing the free molecule, so a lower form may lie behind a barrier. A path may pass through such a form, and the values still count from the given one.", "the_layer_alone_in_rev-vdW-DF2": {"copies_by_their_bonds": {"C to 2 Ru (×4); H to 1 Ru (×4)": 1, "C to 1 Ru (×4); H to 1 Ru (×2)": 1}}, "search": "The learned potential PET-MAD began 18 scans and 40 guesses with the bonds half made, tried tops in 80 further arrangements of the spectators, and refined the lowest. DFT tried 4 of its lowest paths, and a lower one may exist. Moves between sites, of the spectators too, are taken to be faster than the step.", "known_errors": ["Against 15 barriers of small molecules on Ru, Rh, Ir and NiAl, derived from measurements (three are those of functionals that match molecular beams, one of them RPBE), the mean absolute error was 0.41 eV (46% of the mean size) in rev-vdW-DF2, 0.50 (55%) in r²SCAN+rVV10, 0.35 (39%) in optB88-vdW and 0.16 (18%) in RPBE. On average rev-vdW-DF2 put the 7 from the gas 0.56 eV (77%) too low, the 5 splittings on the surface 0.29 eV (31%) too low and the 3 recombinations 0.28 eV (22%) too high. In rev-vdW-DF2, 29 differences between them of over 0.2 eV (0.87 on average) were 58% off, and 86% had the right sign. So rev-vdW-DF2 missed our pass mark (0.2 eV and 25%, with differences under 50% off and 85% right in sign). RPBE met it. Trends between faces are barely tested. No measured case had a halogen, a precursor or a large ligand, or was on Mo or a silicide.", "In all 26 whole reactions that were checked against tabulated enthalpies (of metal halides, carbonyls and RuO₄), all four methods put the way from the gaseous precursor to the film too far uphill, by a mean 1.6 to 1.9 eV a molecule (47% to 57% of the mean size). Their spread doesn't show this error, and how it's shared among the steps is unknown.", "That check is of clean faces. Among spectators only two values were checked, water's binding among O on Ru and CO's barrier to burning among O on Rh (with 0.44 of a layer, against the measured 0.5), and the mean absolute error was 0.18 eV (20% of the mean size) in rev-vdW-DF2, 0.33 (37%) in r²SCAN+rVV10, 0.18 (21%) in optB88-vdW and 0.27 (30%) in RPBE. These are too few for a pass.", "A lower arrangement may exist. A fragment that is no step's reactant has seldom had such a start.", "Of 161 random states and tops on covered faces, a search twice as long from another seed found one lower by over 0.1 eV for 29 (18%), by 1.12 eV at most, and only a higher one for 25. It found one for 1 of the 2 that had none.", "In 14 random cases with no spin in the narrower cells, VASP's r²SCAN+rVV10 gave the saddles' heights over their two ends within 0.008 eV of this program's on average (1.0% of their mean size), and 0.04 eV at worst."], "outcome": "On the lowest proposed path DFT couldn't converge this step's saddle, so the barrier is only an estimate, which may be too high or too low. The top is no stationary point: DFT relaxed it with its reacting coordinates held where PET-MAD's path was highest, and with springs on any other bond within the adsorbate that was about to part. ", "top_above_the_reactants_eV": {"clean": {"rev-vdW-DF2": 0.36, "r²SCAN+rVV10": 0.35, "optB88-vdW": 0.51, "RPBE": 0.68}}, "top_above_the_free_molecule_eV": {"clean": {"rev-vdW-DF2": -3.75, "r²SCAN+rVV10": -4.44, "optB88-vdW": -3.43, "RPBE": -0.66}}, "entrance": "PET-MAD pressed the molecule through the layer onto the slab and lifted it off in several ways, and DFT relaxed only the highest point of the lowest one or two, with the height of its centre held and springs that keep its bonds from stretching far, which can raise it. A point whose layer then moved by over 0.8 Å is passed over, so the easiest way in may be lower. It lay 4.8 Å from the slab, and at -0.32 eV against the free molecule in rev-vdW-DF2. So no clear barrier over the gas was seen, but the potential may hide one further in.", "in_rev-vdW-DF2": {"apart": {"Ru(cod)(CO)3*": "Ru to 3 Ru; C to 3 Ru (×3); O to 1 Ru (×3)", "H*": "H to 3 Ru"}, "at_the_top": {"bonds_to_the_slab_Å": {"Ru1–Ru(s)": [2.74, 2.81, 2.84], "C12–Ru(s)": [2.2], "H13–Ru(s)": [1.8, 1.85], "C22–Ru(s)": [2.06, 2.06, 2.06], "C24–Ru(s)": [2.03, 2.28], "O25–Ru(s)": [2.24], "C26–Ru(s)": [1.91]}, "own_bonds_Å": {"Ru1–C2": 2.17, "Ru1–C4": 2.16, "C2–C4": 1.42, "C4–C6": 1.53, "C6–C9": 1.55, "Ru1–C12": 2.1, "C9–C12": 1.52, "Ru1–C14": 2.18, "C12–C14": 1.42, "C14–C16": 1.52, "C2–C19": 1.51, "C16–C19": 1.53, "Ru1–O23": 2.25, "C22–O23": 1.27, "Ru1–C24": 2.0, "C24–O25": 1.24, "Ru1–C26": 2.41, "C26–O27": 1.19}, "bader_charge_e": -1.5, "bader_charges_e": {"Ru1": 0.72, "C2": -0.11, "C4": -0.1, "C6": 0.05, "C9": 0.05, "C12": -0.25, "C14": -0.11, "C16": 0.05, "C19": 0.06, "C22": 0.34, "O23": -1.09, "C24": 0.51, "O25": -1.11, "C26": 0.7, "O27": -1.13}, "work_function_eV": {"the_layer_alone": 3.68, "with_it": 3.65}, "wavenumbers_cm-1": "579i 56 71 83 106 124 142 148 160 185 192 208 228 233 260 279 295 314 332 348 361 378 384 392 401 430 435 450 463 481 524 539 578 666 678 762 788 799 806 842 847 860 889 956 971 980 992 1049 1070 1139 1163 1172 1197 1214 1232 1243 1264 1274 1296 1318 1329 1343 1382 1416 1420 1429 1437 1453 1467 1762 2758 2884 2897 2928 2943 2948 2975 2977 2994 3019 3038", "to_the_nearest_spectators_Å": ["O23–H(l) 2.49", "O25–H(l) 2.52"]}}, "doubts": ["Some of these results are doubtful; see the notes after them."], "notes_on_the_results": {"doubts": ["In rev-vdW-DF2 2 of 4 starts of Ru(cod)(CO)3* didn't stay as they were. The lowest of those became Ru(cod)(CO)2* + CO*, 0.41 eV below the given state, which may be short-lived.", "Ru(cod)(CO)3* on the clean face has a ligand that touches its Ru only by another atom than the usual C, which is 2.65 Å away.", "Ru(cod)(CO)3* on the clean face has a ligand that touches its Ru only by another atom than the usual C, which is 2.76 Å away."]}, "run_times": ["a search for a fragment's layers with the learned potential PET-MAD (260 atoms): 7,534 s on 16 vCPUs (AMD EPYC).", "anneals by molecular dynamics, and relaxations with a learned potential, and not DFT (140 atoms): 61 s on one shared H100.", "relaxations with a learned potential, and not DFT (140 atoms): 1 s on one shared H100.", "rev-vdW-DF2 relaxation of a slab in our DFT code, 4 runs (140 atoms): 224 to 499 s each on 16 vCPUs (AMD EPYC).", "rev-vdW-DF2 single point on a slab in our DFT code, with a search for lower electronic states, 3 runs (140 to 167 atoms): 154 to 1,551 s each on 16 vCPUs (AMD EPYC, Intel Xeon).", "a search for a fragment's poses with the learned potential PET-MAD (127 atoms): 1,693 s on 16 vCPUs (Intel Xeon).", "a search for a step's saddles with the learned potential PET-MAD, 2 runs (127 to 167 atoms): 1,979 to 3,814 s each on 16 vCPUs (AMD EPYC).", "a search for a fragment's poses among spectators with the learned potential PET-MAD (167 atoms): 2,748 s on 16 vCPUs (Intel Xeon).", "rev-vdW-DF2 search for a saddle and its ends in our DFT code, with the learned potential PET-MAD choosing the steps (167 atoms): 4,351 s on 16 vCPUs (AMD EPYC).", "r²SCAN+rVV10 single point on a slab in our DFT code, with a search for lower electronic states, 2 runs (140 to 167 atoms): 354 to 619 s each on 16 vCPUs (AMD EPYC).", "optB88-vdW single point on a slab in our DFT code, with a search for lower electronic states, 2 runs (140 to 167 atoms): 126 to 165 s each on 16 vCPUs (AMD EPYC).", "RPBE single point on a slab in our DFT code, with a search for lower electronic states, 2 runs (140 to 167 atoms): 105 to 106 s each on 16 vCPUs (AMD EPYC).", "rev-vdW-DF2 force constants of an adsorbate by finite differences in our DFT code, 5 runs (167 atoms): 1,247 to 3,405 s each on 16 vCPUs (AMD EPYC, Intel Xeon)."]}